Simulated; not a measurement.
{"formula": "La2Pt2O5", "space_group": "P4_2/m", "property": "electric field gradients and quadrupole couplings", "method": {"name": "r²SCAN", "program": "dft", "known_error": "In our tests on 74 crystals, 83 quadrupole couplings of various elements lay typically 10% from the measured ones, and within 25% four times in five, though small ones can be far off."}, "notes": ["The gradients are for atoms at rest. Vzz is the tensor's principal value of largest size. A coupling is the size of eQVzz/h, for the isotope's tabulated quadrupole moment Q (Stone, IAEA, INDC(NDS)-0833, 2021). A site's number counts its element's sites in the structure's order.", "Spin–orbit coupling is left out, which can move the gradients at and beside Pt. In our tests it moved some heavy elements' by next to nothing, and Bi's in Bi₂Se₃ by over half.", "The remaining notes are on the crystal's structure and ground state.", "In our tests on compounds of Rh, Ir, Pd, Pt or Au with oxygen or a halogen, the gap in r²SCAN was typically 30 to 50% narrower than HSE06's, which may itself be too wide."], "caution": "Some of these results are doubtful; see the notes after them.", "values": {"sites": {"La": {"Vzz_1e21_V_per_m2": 7.14, "asymmetry": 0.95, "Vzz_axis": "at right angles to c", "isotope": "139La", "quadrupole_coupling_size_MHz": 35.6, "highest_NQR_line_MHz": 6.88}, "Pt": {"Vzz_1e21_V_per_m2": null}, "O1": {"Vzz_1e21_V_per_m2": -1.07, "asymmetry": 0.0, "isotope": "17O", "quadrupole_coupling_size_MHz": 0.664, "highest_NQR_line_MHz": 0.199}, "O2": {"Vzz_1e21_V_per_m2": -9.84, "asymmetry": 0.92, "isotope": "17O", "quadrupole_coupling_size_MHz": 6.09, "highest_NQR_line_MHz": 1.63}}}, "structure": {"cell": {"a": 6.752, "c": 5.601}, "sites": [["La", "4j", 0.1065, 0.2615, 0], ["Pt", "4j", 0.4024, 0.6918, 0], ["O", "2e", 0, 0, 0.25], ["O", "8k", 0.2004, 0.5929, 0.2429]], "relaxed_in": "r²SCAN", "starting_structure": "a guess, made by putting other elements into another crystal's structure, and relaxing or resizing it with learned potentials"}, "ground_state": {"method": "r²SCAN", "program": "dft", "energy_above_hull_meV_per_atom": 0, "magnetic_order": "none"}, "notes_on_the_results": {"notes": ["In 10²¹ V/m², Vzz comes out as −4.05 (asymmetry 0.84) at Pt. That isn't given as a value, since it's what is left of large parts that cancel, on which our codes have disagreed.", "Where the asymmetry is near 1, Vzz's sign and axis say little."]}, "run_times": {"this_property": ["r²SCAN single point with electric field gradients (18 atoms, 144 k-points): 15 s on 4 vCPUs (AMD EPYC)."]}}